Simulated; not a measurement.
{"formula": "CaHfTaIr2", "space_group": "I-4m2", "property": "relaxed structure and formation energy", "method": {"name": "r²SCAN", "program": "dft", "known_error": "On alloys and other crystals with few anions or none in our tests, it missed measured formation enthalpies by 0.05 eV per atom and volumes by 1.5% on average. Its competing phases and elements may have used any of our builds. Put on one zero, their energies agreed within 0.13 meV per atom in nine of ten, but about one magnetic run in fifty ended in another state."}, "notes": ["A learned potential took the relaxation's first steps, and DFT finished it. No distortion of lower symmetry was looked for, except any that an order of spins or orbitals brings, so the crystal may be unstable against one.", "The values with spin–orbit coupling rest on a further run, with no atom moved. All the others leave it out.", "The hull is built from a list of measured and predicted phases of these elements, in the same method. Most of those were relaxed by a learned potential and then loosely by DFT, which in a few left the potential's cell as it was.", "In our tests the cohesive energies of 22 transition metals missed by 0.4 eV per atom on average, and a compound carries its elements' errors in proportion.", "The states at the Fermi level are averaged over about 0.1 eV.", "Our list of phases has no other structure of this formula, so none was compared."], "structure": {"cell": {"a": 4.449, "c": 10.704}, "sites": [["Ca", "2a", 0, 0, 0], ["Hf", "2c", 0, 0.5, 0.25], ["Ta", "2d", 0, 0.5, 0.75], ["Ir", "4e", 0, 0, 0.3796]], "relaxed_in": "r²SCAN", "before_relaxation": {"source": "a calculated one from the Alexandria database", "space_group": "I-4m2", "cell": {"a": 4.468, "c": 10.789}, "sites": [["Ca", "2a", 0, 0, 0], ["Hf", "2c", 0, 0.5, 0.25], ["Ta", "2d", 0, 0.5, 0.75], ["Ir", "4e", 0, 0, 0.3789]]}}, "values": {"formation_energy_eV_per_atom": -0.719, "energy_above_hull_meV_per_atom": 10, "cohesive_energy_eV_per_atom": 6.85, "band_gap_eV": 0.0, "states_at_fermi_level_per_eV_per_atom": 0.56, "unenhanced_sommerfeld_coefficient_mJ_per_K2_per_mol_of_atoms": 1.33, "density_g_per_cm3": 12.29, "volume_Å3_per_atom": 21.18, "magnetic_order": "none", "formation_energy_with_spin_orbit_eV_per_atom": -0.728, "band_gap_with_spin_orbit_eV": 0.0, "states_at_fermi_level_with_spin_orbit_per_eV_per_atom": 0.56, "dimensions_of_bonding": 3, "is_polar": false, "nearest_neighbours_Å": {"Ir–Ir": 2.58, "Hf–Ir": 2.62, "Ta–Ir": 2.62, "Ca–Ir": 3.4}, "neighbours": {"Ca": "8 Ir at 3.40 Å, 4 Hf at 3.48 Å and 4 Ta at 3.48 Å", "Hf": "4 Ir at 2.62 Å, 4 Ta at 3.15 Å and 4 Ca at 3.48 Å [distorted cuboctahedron]", "Ta": "4 Ir at 2.62 Å, 4 Hf at 3.15 Å and 4 Ca at 3.48 Å [distorted cuboctahedron]", "Ir": "1 Ir at 2.58 Å, 2 Hf at 2.62 Å, 2 Ta at 2.62 Å and 4 Ca at 3.40 Å"}, "lowest_mixture_of_other_formulas": [{"formula": "HfIr", "space_group": "Cmcm", "share_of_atoms": 0.4, "formation_energy_eV_per_atom": -1.053, "structure_is_by_analogy": true}, {"formula": "CaTa2Ir2", "space_group": "I4/mmm", "share_of_atoms": 0.385, "formation_energy_eV_per_atom": -0.604, "structure_is_from": "OQMD"}, {"formula": "Ca4Ir", "space_group": "I4_1/amd", "share_of_atoms": 0.154, "formation_energy_eV_per_atom": -0.276, "structure_is_by_analogy": true}, {"formula": "Ta3Ir", "space_group": "Pm-3n", "share_of_atoms": 0.061, "formation_energy_eV_per_atom": -0.542, "structure_is_by_analogy": true}], "energy_above_that_mixture_meV_per_atom": 10}, "notes_on_the_results": {"notes": ["The formation energy is relative to fcc Ca, hcp Hf, bcc Ta and fcc Ir.", "No lower state came from starting with parallel or opposed spins."]}, "run_times": {"relaxation_and_ground_state": ["The learned potential PET-MAD, first guess at the structure, which DFT may not use (5 atoms): 10 s on 4 vCPUs (AMD EPYC).", "r²SCAN single point, 8 runs: from 8 s (5 atoms, 75 k-points, spin-polarised) to 39 s (10 atoms, 144 k-points, spin-polarised, light settings) on 4 vCPUs (AMD EPYC), summing to 2.3 min.", "r²SCAN single point (10 atoms, 144 k-points, spin-polarised, light settings): 17 s on 16 vCPUs (AMD EPYC).", "r²SCAN relaxation (5 atoms, 400 k-points, 5 steps): 21 s on 4 vCPUs (AMD EPYC).", "r²SCAN single point with band energies (5 atoms, 400 k-points, bands at 184 k-points): 29 s on 4 vCPUs (AMD EPYC).", "r²SCAN single point with density of states (5 atoms, 243 k-points, 1,944-point k-mesh for the density of states): 21 s on 4 vCPUs (AMD EPYC).", "r²SCAN+SOC single point with density of states (5 atoms, 243 k-points, 1,944-point k-mesh for the density of states): 20 s on 16 vCPUs (AMD EPYC).", "Together these used 24 vCPU-minutes."]}}